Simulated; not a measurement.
{"title": "Selective deposition: the packing of a layer of BuCN [pentanenitrile] on bare Ru(0001)", "series": [{"series": "Selective deposition: a layer of BuCN [pentanenitrile] on each surface", "what_changes": "the surface"}, {"series": "Selective deposition: a layer of each inhibitor on bare Ru(0001)", "what_changes": "the inhibitor"}], "layer": "a layer of C₅H₈N from BuCN, held by N–Ru and C–Ru bonds", "equation": "BuCN → C₅H₈N* + ½ H₂", "notation": "A star marks what is bound to the surface.", "method": {"slab": "The slab was cut from the bulk crystal, with 4 atomic layers. The lowest 2 are held at the bulk's places. Its pattern was then repeated in a wider cell. For this record DFT relaxed all but the 50 held atoms of the slab's 100 (Ru₁₀₀), in a periodic cell of 13.49 by 13.49 Å at 120° (1.57 nm²) that is 27.5 Å high.", "dft": "Plane-wave PAW DFT, with a cutoff of 510 eV (around which the plane waves fade out), a 2×2 mesh of k-points shifted from Γ by 0.5 and 0.5 of a step, Gaussian smearing of 0.2 eV and a dipole correction. Each gas is one molecule in a box, at the same cutoff. Structures were converged on r²SCAN+rVV10's own forces, nearly always to 0.04 eV/Å, and to 0.1 unless a doubt says otherwise, by our optimiser, in which a learned potential only chooses the next point. Each energy is then a single point with a search for lower electronic states, magnetic ones included. The values in optB88-vdW, rev-vdW-DF2 and RPBE are such single points on r²SCAN+rVV10's structures, and not those methods' own minima or saddles. RPBE has no dispersion term, so can put a state that dispersion binds, as it does a large adsorbed molecule, far too high.", "form": "Its form is the product of a first reaction on the clean face: scission of one of its C–H bonds. Our rule on r²SCAN+rVV10's rates picked it as the likeliest to last, of the forms that were calculated. The hydrogen that it leaves on the face is taken to go as H₂, with no barrier calculated. The fragment may well go on to lose more, which this layer leaves out.", "search": "Molecules were added one at a time, from 501 starts in all, which the potential PET-MAD (PET-MAD-S 1.6, learned from r²SCAN without spin), with D3(BJ) added, relaxed and ranked. The molecules could change their sites, and evenly spaced starts were tried too. The best were also annealed from 450 K with a second learned potential. At each listed coverage DFT took a few steps from the best few of each search, and relaxed the lowest. A lower packing may exist."}, "known_errors": ["This method's transition states missed our check against measurements: r²SCAN+rVV10 put 18 of 19, mostly of small molecules on silicon and metals, lower against the gas than experiments do, and was off by 0.38 eV on average (76% of their mean size, or 3.7 decades in a rate at 250 °C), and rev-vdW-DF2 by 0.30 eV (59%). A second check judged r²SCAN+rVV10's mean errors by pass marks that we fixed beforehand. Its measurements are mostly of small molecules, and its desorptions mostly of weakly bound ones, near 200 K. The 55 free-energy barriers to desorption from metals were 22% off, mostly too high, which passes, but is no better than guessing one value for all (rev-vdW-DF2 was 30% off, mostly too low, and misses). Without Au and Ag r²SCAN+rVV10's error is 32%, which would miss. The 31 on bare oxides and graphite were 18% off, which passes (rev-vdW-DF2 was 29% off, and misses). The 20 prefactors of desorption were 1.5 decades off, mostly too high, which only just passes, but is no better than guessing one value for all. The 16 free-energy barriers to a first reaction on metals were 26% off, mostly too low, which misses (rev-vdW-DF2 was 26% off, mostly too low, and misses). The 14 free-energy barriers to a layer's decomposition on metals were 51% off, mostly too high, which misses, and is no better than guessing one value for all (rev-vdW-DF2 was 50% off, and misses). The worst was four times too high, in a perfect layer that left its fragments no free site, and 3 more layers gave no value. The 10 chances that a precursor reacts at a collision were 4.2 decades off, too high in 8, which misses, and is no better than guessing one value for all (rev-vdW-DF2 was 4.0 decades off, too high in 8, and misses). About half of those references are our estimates from the dose that saturates a face, whereas the calculation is for its best site. The 12 chances that H₂ or CH₄ reacts at a collision with a metal were 1.6 decades off, too high in 12, which passes (rev-vdW-DF2 was 1.0 decades off, too high in 10, and passes). The 43 full layers' densities were 27% off, which misses. On metals the outcome was right for 42 of 43 molecules that react on heating, and 18 of 27 that leave whole, which misses. Another 5 of its slowest cases hadn't ended. No rate was checked for a precursor of Mo, Ru or Hf, on a native oxide, or for any precursor on a layer.", "Of 30 random early layers that were searched again, twice as hard and from another seed, 28 (nine on conductors) were compared in r²SCAN+rVV10, as the other two had since been given another form. The full layer's count changed in 10 (36%), by one molecule in seven and by two in three, so its density is rough. At the same coverage the mean energy of adding moved by 0.05 eV on average (4% of its mean size), either way. The first molecule's moved by over 0.1 eV in five, and by 0.69 eV (32%) at most.", "Every molecule takes one form, that of the first on the clean face, and counts only if it lies about as close to the face as that. Later reactions, such as further bonds to the face or cross-links, are left out, as are the barriers to adding each molecule. The cell holds a whole number of molecules, so the density comes in steps of 0.63 per nm². A real layer has disorder and gaps that so small a cell can't show.", "Energies are electronic ones, extrapolated to no smearing, with no zero-point, thermal or entropy terms and no spin–orbit coupling. They hold for this slab and coverage, and the slab's size wasn't varied for this case.", "These are calculated steps on ideal slabs, and no forecast of whether or where a film grows, even where the methods agree. A rule that we built on such steps called 22 of 50 published cases of selective deposition rightly (44%), where always saying “no selectivity” gets 25."], "coverages": {"about": "An energy of adding is the equation's, for each molecule that was added since the row before, and is negative where that is favourable. Heights are those of each molecule's top atom above the clean face's four highest heavy atoms. The hidden share and the widest opening (a circle's diameter) are of the molecules' van der Waals spheres, seen from straight above. The spacing is the mean distance to the nearest molecule's foot. Charges are Bader's, for each molecule's largest fragment. All but the energies are r²SCAN+rVV10's.", "in_order": [{"molecules": 0, "per_nm2": 0.0, "dipole_e_Å": 0.04, "work_function_eV": 5.14}, {"molecules": 1, "per_nm2": 0.6, "energy_of_adding_eV": {"r²SCAN+rVV10": -1.81, "rev-vdW-DF2": -1.51, "optB88-vdW": -1.31, "RPBE": 0.33}, "bonds_to_the_face": {"C–Ru": {"for_each_molecule": 4.0, "mean_Å": 2.2}, "N–Ru": {"for_each_molecule": 3.0, "mean_Å": 2.08}}, "heights_Å": [4.0], "spacing_Å": 13.5, "hidden_share": 0.22, "widest_opening_Å": 9.1, "charge_e": -1.05, "dipole_e_Å": 0.57, "work_function_eV": 4.52}, {"molecules": 2, "per_nm2": 1.3, "bonds_to_the_face": {"C–Ru": {"for_each_molecule": 4.0, "mean_Å": 2.22}, "N–Ru": {"for_each_molecule": 3.0, "mean_Å": 2.08}}, "heights_Å": [4.0, 4.1], "spacing_Å": 7.2, "hidden_share": 0.44, "widest_opening_Å": 7.4, "charge_e": -1.07, "dipole_e_Å": 0.9, "work_function_eV": 4.14}, {"molecules": 3, "per_nm2": 1.9, "bonds_to_the_face": {"C–Ru": {"for_each_molecule": 3.7, "mean_Å": 2.2}, "N–Ru": {"for_each_molecule": 3.0, "mean_Å": 2.1}}, "heights_Å": [3.9, 4.0, 4.1], "spacing_Å": 5.5, "hidden_share": 0.66, "widest_opening_Å": 5.2, "charge_e": -1.06, "dipole_e_Å": 1.09, "work_function_eV": 3.9}, {"molecules": 4, "per_nm2": 2.5, "is": "the full layer", "bonds_to_the_face": {"C–Ru": {"for_each_molecule": 3.8, "mean_Å": 2.21}, "N–Ru": {"for_each_molecule": 3.0, "mean_Å": 2.1}}, "heights_Å": [4.1, 4.1, 4.1, 4.1], "spacing_Å": 5.0, "hidden_share": 0.85, "widest_opening_Å": 2.6, "charge_e": -1.06, "dipole_e_Å": 1.25, "work_function_eV": 3.71}, {"molecules": 5, "per_nm2": 3.2, "is": "one more than the full layer", "bonds_to_the_face": {"C–Ru": {"for_each_molecule": 2.8, "mean_Å": 2.17}, "N–Ru": {"for_each_molecule": 2.6, "mean_Å": 2.12}}, "heights_Å": [4.0, 4.1, 4.1, 4.2, 4.2], "spacing_Å": 4.3, "hidden_share": 0.97, "widest_opening_Å": 0.8, "charge_e": -0.92, "dipole_e_Å": 1.57, "work_function_eV": 3.32}]}, "full_layer": {"criterion": "By our own criterion the layer is full once further molecules would each gain over 1.4 eV less than the first, on average. That is, roughly and within bounds of our own, how much more weakly a molecule could bind and still be taken up and stay at 200 °C.", "molecules": 4, "per_nm2": 2.5, "count_by_each_method_among_the_listed_coverages": {"r²SCAN+rVV10": 4, "rev-vdW-DF2": 4, "optB88-vdW": 4, "RPBE": 4}}, "values": [{"quantity": "the energy of adding the first molecule", "eV": {"r²SCAN+rVV10": -1.81, "rev-vdW-DF2": -1.51, "optB88-vdW": -1.31, "RPBE": 0.33}, "agreement": "The slab's 3 methods with dispersion agree on the sign, and span 0.50 eV, or 28% of r²SCAN+rVV10's value. RPBE, without dispersion, has the opposite sign to r²SCAN+rVV10."}, {"quantity": "the mean energy of adding a molecule, up to the full layer", "eV": {"r²SCAN+rVV10": -1.5, "rev-vdW-DF2": -1.24, "optB88-vdW": -1.1, "RPBE": 0.71}, "agreement": "The slab's 3 methods with dispersion agree on the sign, and span 0.40 eV, or 27% of r²SCAN+rVV10's value. RPBE, without dispersion, has the opposite sign to r²SCAN+rVV10."}], "notes": ["On a 3×3 mesh of k-points, r²SCAN+rVV10 moves the first molecule's energy by +0.07 eV (4%).", "On a 3×3 mesh of k-points, r²SCAN+rVV10 moves the full layer's mean energy by +0.04 eV (3%)."], "structure": {"about": "The full layer as r²SCAN+rVV10 relaxed it, in Å, without the hydrogens on carbon. The vacuum lies along +z.", "cell_in_the_plane": [[13.49, 0.0], [-6.74, 11.68]], "molecules": ["C 4.67 -2.50 15.36; C 5.61 -1.54 14.63; C 7.02 -1.66 15.22; C 7.80 -0.35 15.28; C 8.01 0.25 13.92; N 8.13 1.55 13.66", "C 3.33 1.56 15.01; C 2.25 2.43 14.39; C 1.88 3.58 15.34; C 0.46 4.14 15.24; C 0.19 4.84 13.94; N 0.07 6.16 13.74", "C 7.55 10.80 15.31; C 6.55 9.92 14.58; C 5.15 10.13 15.16; C 4.32 8.85 15.28; C 4.12 8.15 13.97; N 4.00 6.86 13.79", "C 5.91 4.01 14.98; C 6.69 5.25 14.56; C 7.96 5.34 15.38; C 8.70 6.68 15.29; C 9.30 6.84 13.91; N 10.54 6.40 13.64"], "atoms_of_the_face_that_they_are_bonded_to": "Ru 9.53 0.73 12.38; Ru 6.70 0.76 12.33; Ru 8.11 3.13 12.34; Ru 2.70 3.07 12.36; Ru -0.03 3.15 12.31; Ru 9.38 5.38 12.29; Ru 6.77 5.39 12.39; Ru 4.00 5.44 12.31; Ru 1.37 5.43 12.31; Ru -1.40 5.41 12.48; Ru 8.13 7.76 12.37; Ru 5.42 7.79 12.31; Ru 2.74 7.84 12.36; Ru 0.06 7.79 12.34; Ru -2.71 7.91 12.35; Ru 6.74 10.10 12.40; Ru 1.34 10.14 12.32; Ru -1.33 10.09 12.44"}, "run_times": ["search for a layer's packing with the learned potential PET-MAD and D3(BJ), 6 runs (114 to 184 atoms): 363 to 732 s each on 32 vCPUs (AMD EPYC).", "r²SCAN+rVV10 relaxation, with the learned potential PET-MAD choosing the steps, 3 runs (100 to 142 atoms): 84 to 420 s each on 16 vCPUs (AMD EPYC, Intel Xeon).", "r²SCAN+rVV10 single point, with a search for lower electronic states, 8 runs (100 to 170 atoms): 1,162 to 2,772 s each on 16 vCPUs (AMD EPYC, Intel Xeon).", "anneals by molecular dynamics, and relaxations with a learned potential, and not DFT, 5 runs (114 to 170 atoms): 62 to 78 s each on one shared H100.", "r²SCAN+rVV10 start of a relaxation, with the learned potential PET-MAD choosing the steps, 25 runs (114 to 170 atoms): 164 to 1,230 s each on 16 vCPUs (AMD EPYC, Intel Xeon).", "r²SCAN+rVV10 relaxation of a molecule in the DFT code, with the learned potential PET-MAD choosing the steps, 2 runs (2 to 15 atoms): 13 to 68 s each on 8 vCPUs (AMD EPYC, Intel Xeon).", "r²SCAN+rVV10 single point of a molecule in the DFT code, with a search for lower electronic states, 2 runs (2 to 15 atoms): 14 to 76 s each on 8 vCPUs (AMD EPYC, Intel Xeon).", "search for a layer's weakest molecule with the learned potential PET-MAD and D3(BJ) (156 atoms): 41 s on 16 vCPUs (Intel Xeon).", "rev-vdW-DF2 single point, with a search for lower electronic states, 7 runs (100 to 170 atoms): 678 to 1,581 s each on 16 vCPUs (AMD EPYC, Intel Xeon).", "optB88-vdW single point, with a search for lower electronic states, 7 runs (100 to 170 atoms): 592 to 1,140 s each on 16 vCPUs (AMD EPYC, Intel Xeon).", "RPBE single point, with a search for lower electronic states, 7 runs (100 to 170 atoms): 497 to 807 s each on 16 vCPUs (AMD EPYC).", "rev-vdW-DF2 single point of a molecule in the DFT code, with a search for lower electronic states, 2 runs (2 to 15 atoms): 14 to 26 s each on 8 vCPUs (AMD EPYC).", "optB88-vdW single point of a molecule in the DFT code, with a search for lower electronic states, 2 runs (2 to 15 atoms): 14 to 26 s each on 8 vCPUs (AMD EPYC).", "RPBE single point of a molecule in the DFT code, with a search for lower electronic states, 2 runs (2 to 15 atoms): 7 to 15 s each on 8 vCPUs (AMD EPYC).", "r²SCAN+rVV10 single point, with a search for lower electronic states, 3 runs (100 to 156 atoms): 797 to 1,403 s each on 32 vCPUs (AMD EPYC)."]}